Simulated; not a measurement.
{"formula": "Mg3Pd2Ag2", "space_group": "C2/m", "property": "orbital make-up of the electronic states", "method": {"name": "r²SCAN, with Löwdin's projections of the states", "program": "our DFT code", "known_error": "In our tests on 61 crystals, our DFT code and VASP agreed within 0.05 eV on a centre and 1 point on a share nine times in ten, but another choice of orbitals often changes a share by 10 to 60% of itself, and typically moves a centre by 0.1 eV, or by 0.3 for an early metal's d and 0.7 for a metal's p."}, "notes": ["Our DFT code projects the states on free atoms' orbitals, made orthogonal by Löwdin's method, and our own script averages over energy, so counts and shares are approximate.", "A shell's centre is the mean energy of the middle 80% of its filled states, over all its element's atoms, and its marks are the means around their 10% and 90% points. Its count includes its share of the bonds, so a formally empty shell has one too.", "Energies are from the Fermi level, and states are counted down to −12 eV. A shell may have gaps between its marks, so its centre is a mean and needn't be a level. Weight in a distant band can pull a mark far out, and the centre too.", "Densities of states are of both spins, and are converged to about 5%, except beside narrow peaks and in dips. Those at the Fermi level are averaged over about 0.1 eV, so beside a steep edge they take in its tail."], "caution": "Some of these results are doubtful; see the notes after them.", "structure": {"cell": {"a": 7.96, "b": 4.394, "c": 7.035, "beta": 108.95}, "sites": [["Mg", "2a", 0, 0, 0], ["Mg", "4i", 0.4178, 0, 0.2656], ["Pd", "4i", 0.2887, 0, 0.8593], ["Ag", "4i", 0.1409, 0, 0.4241]], "relaxed_in": "r²SCAN", "starting_structure": "a calculated one from the Alexandria database"}, "values": {"filled_shells": {"Pd 4d": {"electrons_per_atom": 9.7, "centre_eV": -3.07, "lower_mark_eV": -4.4, "upper_mark_eV": -2.1}, "Ag 4d": {"electrons_per_atom": 9.9, "centre_eV": -5.17, "lower_mark_eV": -6.0, "upper_mark_eV": -3.8}}, "states_at_the_fermi_level_per_eV_per_atom": 0.27, "mean_states_per_eV_per_atom_in_ranges_from_the_fermi_level": {"−1.5 to 0 eV": 0.29, "−0.3 to 0 eV": 0.28, "0 to 0.3 eV": 0.28, "0 to 1.5 eV": 0.29}, "shares_at_the_fermi_level_percent": {"Pd 4d": 12, "Ag 4d": 3, "the rest": 85}, "states_at_the_fermi_level_per_eV_per_atom_of_its_element": {"Pd 4d": 0.11, "Ag 4d": 0.028}}, "ground_state": {"method": "r²SCAN", "program": "our DFT code", "energy_above_hull_meV_per_atom": 35, "magnetic_order": "none"}, "notes_on_the_results": {"notes": ["Within 1.5 eV of the Fermi level the density of states, per eV and atom and averaged over about 0.1 eV, is highest (0.36) at the lower end of that range. Within 1.5 eV of the Fermi level it is lowest (0.23) at the upper end of that range.", "The rest of the states lies in shells that aren't named, such as most elements' outer s, or in no orbital, as between the atoms. At the Fermi level it is so large that the named shells are a poor description. Most metals' empty p shells aren't projected on, so their neighbours' counts and shares take in part of that weight."]}, "run_times": {"this_property": ["Our DFT code, r²SCAN single point with density of states (7 atoms, 600 k-points, 3,240-point k-mesh for the density of states): 30 s on 16 vCPUs (AMD EPYC)."]}}